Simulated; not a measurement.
{"formula": "SrPbU2O8", "space_group": "R-3m", "property": "refractive index and optical absorption", "method": {"name": "r²SCAN with spin–orbit coupling, by independent particles, with the shift that would give HSE06's gap without the coupling, and without excitons, local fields or phonons", "program": "dft", "known_error": "In our tests it missed 15 measured gaps of compounds of Tl, Pb or Bi by 0.4 eV on average, mostly too low, and eight refractive indices were 4% too high."}, "notes": ["Each transition is smeared by 0.1 eV, which limits how well an onset is placed.", "The remaining notes are on the crystal's structure and ground state.", "Where empty 5f levels set the gap, that in r²SCAN can be far narrower than a hybrid functional's, and we haven't tested it against measurement.", "With spin–orbit coupling a gap in r²SCAN is usually too narrow, so it needn't be nearer the real one than the gap without."], "caution": "Some of these results are doubtful; see the notes after them.", "values": {"refractive_index_at_long_wavelengths": 2.39, "electronic_permittivity": 5.73, "refractive_index_at_589_nm": 2.54, "refractive_index_at_589_nm_by_polarisation": {"across c": 2.56, "along c": 2.5}, "birefringence_at_long_wavelengths": 0.001, "birefringence_at_589_nm": 0.061, "abbe_number": 12, "onset_of_direct_absorption_at_1_per_μm_eV": 3.12, "onset_above_band_gap_eV": 0.19, "onset_of_direct_absorption_at_10_per_μm_eV": 3.42, "direct_absorption_at_589_nm_per_μm": 0, "efficiency_of_an_ideal_solar_cell_0.5_μm_thick_by_direct_absorption_percent": 3.0}, "structure": {"cell": {"a": 3.919, "c": 37.612}, "sites": [["Sr", "3a", 0, 0, 0], ["Pb", "3b", 0, 0, 0.5], ["U", "6c", 0, 0, 0.251], ["O", "6c", 0, 0, 0.0692], ["O", "6c", 0, 0, 0.1983], ["O", "6c", 0, 0, 0.3035], ["O", "6c", 0, 0, 0.4287]], "relaxed_in": "r²SCAN", "starting_structure": "a calculated one, made by putting other elements into a structure from the Materials Project or the Crystallography Open Database and relaxing it with the learned potential PET-OMat"}, "ground_state": {"method": "r²SCAN", "program": "dft", "energy_above_hull_meV_per_atom": 9, "magnetic_order": "none"}, "notes_on_the_results": {"notes": ["Every transition is moved up by 1.18 eV, which without the coupling would make the least direct gap 3.40 eV, as in HSE06. The coupling narrows r²SCAN's least direct gap by 0.30 eV, to 1.92 eV, which the shift makes 3.10 eV. It narrows r²SCAN's band gap by 0.20 eV, and the same change turns the 3.13 eV in HSE06 into 2.92 eV.", "The polarisations' onsets lie close together: their spread, from where one reaches 1 per μm to where all do, is 0.04 eV.", "Up to 10 eV, the mean ε₂, smoothed by 0.1 eV, has peaks of 6.1 at 4.2 eV, 5.6 at 5.8 eV and 4.7 at 7.9 eV.", "Sunlight (AM1.5G) offers 2.3 mA/cm² above the band gap of 2.92 eV, of which a film 500 nm thick on a mirror, with no reflection at its front, absorbs 1.2 by direct transitions. With only the radiative loss of a perfect absorber with that gap, a film's efficiency would be 3.0%.", "Without the coupling, by the same functional and shift, absorption would reach 1 per μm at 3.40 eV, which is 0.27 eV above its band gap of 3.13 eV; the spread between polarisations would be 0.09 eV; the index at 589 nm would be 2.52; the Abbe number would be 12.8; a film's efficiency would be 1.4%.", "With an empty 5f shell, the real absorption can begin far under HSE06's gap. UO₃'s begins about 1 eV under it (Wei et al., Chem. Sci. 16, 6744, 2025), and uranyl salts absorb from 2.5 eV (Skrodzki et al., Sci. Rep. 8, 11629, 2018), though our HSE06 gives UO₂F₂ a gap of 5.0 eV. r²SCAN misplaces the f levels of uranium, so the transitions from or to them are unreliable."]}, "run_times": {"this_property": ["r²SCAN single point (12 atoms, 64 k-points): 5 s on 4 vCPUs (Intel Xeon).", "HSE06 single point with band energies (12 atoms, 64 k-points, bands at 5 k-points): 36 s on 16 vCPUs (AMD EPYC).", "r²SCAN+SOC single point with band energies (12 atoms, 64 k-points, with a search for the band edges over many further k-points): 7 s on 16 vCPUs (AMD EPYC).", "r²SCAN+SOC single point with independent-particle optics (12 atoms, 128 k-points, 8,192-point k-mesh for the optics, 132 empty bands): 15 min on 32 vCPUs (AMD EPYC).", "r²SCAN single point with independent-particle optics (12 atoms, 128 k-points, 8,192-point k-mesh for the optics, 116 bands): 73 s on 16 vCPUs (Intel Xeon).", "r²SCAN single point with independent-particle optics (12 atoms, 98 k-points, 116 bands, k·p interpolation between the k-points): 61 s on 4 vCPUs (Intel Xeon).", "Together these used 8.5 vCPU-hours."]}}